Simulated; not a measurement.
{"formula": "C12H18N6O", "space_group": "C2/c", "property": "electric field gradients and quadrupole couplings", "method": {"name": "r²SCAN+rVV10", "program": "dft", "known_error": "In our tests on 74 crystals, 83 quadrupole couplings of various elements lay typically 10% from the measured ones, and within 25% four times in five, though small ones can be far off."}, "notes": ["The gradients are for atoms at rest. Vzz is the tensor's principal value of largest size. A coupling is the size of eQVzz/h, for the isotope's tabulated quadrupole moment Q (Stone, IAEA, INDC(NDS)-0833, 2021). A site's number counts its element's sites in the structure's order.", "Our tests had no ²H, and no ¹⁴N in a molecule. Where water or a CH₃, NH₃ or NH₄ group turns, a measured coupling is an average, and can be far smaller.", "The remaining notes are on the crystal's structure and ground state.", "In a crystal of molecules, the gap in r²SCAN+rVV10 was typically 35 to 45% narrower than by G₀W₀ in our tests."], "caution": "Some of these results are doubtful; see the notes after them.", "values": {"sites": {"C1": {"Vzz_1e21_V_per_m2": 3.05, "asymmetry": 0.08}, "C2": {"Vzz_1e21_V_per_m2": -1.67, "asymmetry": 0.68}, "C3": {"Vzz_1e21_V_per_m2": -2.72, "asymmetry": 0.13}, "C4": {"Vzz_1e21_V_per_m2": 3.97, "asymmetry": 0.14}, "C5": {"Vzz_1e21_V_per_m2": -1.71, "asymmetry": 0.42}, "C6": {"Vzz_1e21_V_per_m2": 2.1, "asymmetry": 0.56}, "H1": {"Vzz_1e21_V_per_m2": 3.39, "asymmetry": 0.13, "isotope": "2H", "quadrupole_coupling_size_MHz": 0.235, "highest_NQR_line_MHz": 0.184}, "H2": {"Vzz_1e21_V_per_m2": 2.85, "asymmetry": 0.09, "isotope": "2H", "quadrupole_coupling_size_MHz": 0.197, "highest_NQR_line_MHz": 0.152}, "H3": {"Vzz_1e21_V_per_m2": 2.59, "asymmetry": 0.08, "isotope": "2H", "quadrupole_coupling_size_MHz": 0.179, "highest_NQR_line_MHz": 0.138}, "H4": {"Vzz_1e21_V_per_m2": 2.95, "asymmetry": 0.08, "isotope": "2H", "quadrupole_coupling_size_MHz": 0.204, "highest_NQR_line_MHz": 0.157}, "H5": {"Vzz_1e21_V_per_m2": 2.74, "asymmetry": 0.07, "isotope": "2H", "quadrupole_coupling_size_MHz": 0.189, "highest_NQR_line_MHz": 0.145}, "H6": {"Vzz_1e21_V_per_m2": 2.75, "asymmetry": 0.09, "isotope": "2H", "quadrupole_coupling_size_MHz": 0.19, "highest_NQR_line_MHz": 0.147}, "H7": {"Vzz_1e21_V_per_m2": 2.67, "asymmetry": 0.05, "isotope": "2H", "quadrupole_coupling_size_MHz": 0.185, "highest_NQR_line_MHz": 0.141}, "H8": {"Vzz_1e21_V_per_m2": 2.6, "asymmetry": 0.06, "isotope": "2H", "quadrupole_coupling_size_MHz": 0.179, "highest_NQR_line_MHz": 0.137}, "H9": {"Vzz_1e21_V_per_m2": 2.7, "asymmetry": 0.09, "isotope": "2H", "quadrupole_coupling_size_MHz": 0.186, "highest_NQR_line_MHz": 0.144}, "O": {"Vzz_1e21_V_per_m2": -13.1, "asymmetry": 0.86, "isotope": "17O", "quadrupole_coupling_size_MHz": 8.14, "highest_NQR_line_MHz": 2.2}, "N1": {"Vzz_1e21_V_per_m2": -9.2, "asymmetry": 0.24, "Vzz_axis": "at 52° to its shortest bond (to C)", "isotope": "14N", "quadrupole_coupling_size_MHz": 4.55, "highest_NQR_line_MHz": 3.69}, "N2": {"Vzz_1e21_V_per_m2": -7.5, "asymmetry": 0.03, "Vzz_axis": "at 54° to its shortest bond (to C)", "isotope": "14N", "quadrupole_coupling_size_MHz": 3.7, "highest_NQR_line_MHz": 2.81}, "N3": {"Vzz_1e21_V_per_m2": -4.62, "asymmetry": 0.13, "Vzz_axis": "at 88° to its shortest bond (to C)", "isotope": "14N", "quadrupole_coupling_size_MHz": 2.28, "highest_NQR_line_MHz": 1.79}}}, "structure": {"cell": {"a": 9.245, "b": 12.004, "c": 11.596, "beta": 96.54}, "sites": [["C", "8f", 0.0298, 0.1361, 0.0946], ["C", "8f", 0.1201, 0.1246, 0.3837], ["C", "8f", 0.1541, 0.3422, 0.6482], ["C", "8f", 0.1882, 0.3263, 0.3537], ["C", "8f", 0.1757, 0.4551, 0.6376], ["C", "8f", 0.2438, 0.224, 0.0596], ["H", "8f", 0.0628, 0.0782, 0.8012], ["H", "8f", 0.0615, 0.2923, 0.6641], ["H", "8f", 0.0844, 0.0558, 0.085], ["H", "8f", 0.0979, 0.4782, 0.1405], ["H", "8f", 0.1193, 0.341, 0.2724], ["H", "8f", 0.1332, 0.3561, 0.4257], ["H", "8f", 0.1892, 0.2269, 0.8751], ["H", "8f", 0.2136, 0.3617, 0.939], ["H", "8f", 0.2077, 0.1322, 0.6495], ["O", "4e", 0, 0.8723, 0.25], ["N", "8f", 0.0943, 0.229, 0.085], ["N", "8f", 0.1842, 0.0249, 0.3816], ["N", "8f", 0.2163, 0.2074, 0.3656]], "relaxed_in": "r²SCAN+rVV10", "starting_structure": "a measured one from the Crystallography Open Database"}, "ground_state": {"method": "r²SCAN+rVV10", "program": "dft", "energy_above_hull_meV_per_atom": 199, "magnetic_order": "none"}, "notes_on_the_results": {"notes": ["By Löwdin's projections, N1's p orbital along the axis of Vzz holds 1.60 electrons, and the two across it 1.14 each on average; N2's p orbital along the axis of Vzz holds 1.55 electrons, and the two across it 1.18 each on average; N3's p orbital along the axis of Vzz holds 1.45 electrons, and the two across it 1.20 each on average. These counts move charge from anions to cations, so they compare only between sites with like neighbours, and to about 0.03 electron. In our tests such counts followed large changes of a gradient, but not always those of about 10%.", "Where the asymmetry is near 1, Vzz's sign and axis say little.", "The remaining notes are on the crystal's structure and ground state.", "Its volume ends 6% smaller than in the measured structure from which it began. The calculation leaves out thermal and zero-point expansion."]}, "run_times": {"this_property": ["r²SCAN+rVV10 single point with electric field gradients (74 atoms, 63 k-points): 28 s on 16 vCPUs (Intel Xeon).", "r²SCAN+rVV10 single point (74 atoms, 63 k-points): 20 s on 16 vCPUs (AMD EPYC).", "Together these used 13 vCPU-minutes."]}}